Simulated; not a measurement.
{"formula": "La2PdCu3Sb4", "space_group": "P-4m2", "property": "relaxed structure and formation energy", "method": {"name": "r²SCAN", "program": "dft", "known_error": "On compounds other than oxides and halides in our tests, it missed measured formation enthalpies by 0.06 eV per atom and volumes by 1.6% on average. Its competing phases and elements may have used any of our builds. Put on one zero, their energies agreed within 0.13 meV per atom in nine of ten, but about one magnetic run in fifty ended in another state."}, "notes": ["A learned potential took the relaxation's first steps, and DFT finished it. No distortion of lower symmetry was looked for, except any that an order of spins or orbitals brings, so the crystal may be unstable against one.", "The values with spin–orbit coupling rest on a further run, with no atom moved. All the others leave it out.", "The hull is built from a list of measured and predicted phases of these elements, in the same method. Most of those were relaxed by a learned potential and then loosely by DFT, which in a few left the potential's cell as it was.", "In our tests the cohesive energies of 22 transition metals missed by 0.4 eV per atom on average, and a compound carries its elements' errors in proportion.", "The states at the Fermi level are averaged over about 0.1 eV.", "A label such as Cu1 counts that element's sites, in the structure's order.", "Our list of phases has no other structure of this formula, so none was compared."], "structure": {"cell": {"a": 4.599, "c": 10.476}, "sites": [["La", "2g", 0, 0.5, 0.2378], ["Pd", "1a", 0, 0, 0], ["Cu", "1b", 0.5, 0.5, 0], ["Cu", "2g", 0, 0.5, 0.6271], ["Sb", "1c", 0.5, 0.5, 0.5], ["Sb", "1d", 0, 0, 0.5], ["Sb", "2g", 0, 0.5, 0.867]], "relaxed_in": "r²SCAN", "before_relaxation": {"source": "a calculated one from the Alexandria database", "space_group": "P-4m2", "cell": {"a": 4.632, "c": 10.484}, "sites": [["La", "2g", 0, 0.5, 0.2393], ["Pd", "1a", 0, 0, 0], ["Cu", "1b", 0.5, 0.5, 0], ["Cu", "2g", 0, 0.5, 0.6273], ["Sb", "1c", 0.5, 0.5, 0.5], ["Sb", "1d", 0, 0, 0.5], ["Sb", "2g", 0, 0.5, 0.8678]]}}, "values": {"formation_energy_eV_per_atom": -0.684, "energy_above_hull_meV_per_atom": 56, "cohesive_energy_eV_per_atom": 4.07, "band_gap_eV": 0.0, "states_at_fermi_level_per_eV_per_atom": 0.21, "unenhanced_sommerfeld_coefficient_mJ_per_K2_per_mol_of_atoms": 0.49, "density_g_per_cm3": 7.96, "volume_Å3_per_atom": 22.16, "magnetic_order": "none", "formation_energy_with_spin_orbit_eV_per_atom": -0.681, "band_gap_with_spin_orbit_eV": 0.0, "states_at_fermi_level_with_spin_orbit_per_eV_per_atom": 0.21, "dimensions_of_bonding": 3, "is_polar": false, "nearest_neighbours_Å": {"Cu–Sb": 2.51, "Pd–Sb": 2.69, "La–Pd": 3.39}, "neighbours": {"La": "2 Pd at 3.39 Å, 6 Cu (2 at 3.39 and 4 at 3.55 Å) and 8 Sb (4 at 3.43 and 4 at 3.58 Å) [1 more Sb at 3.89 Å]", "Pd": "4 Sb at 2.69 Å, 4 Cu at 3.25 Å and 4 La at 3.39 Å", "Cu1": "4 Sb at 2.69 Å, 4 Pd at 3.25 Å and 4 La at 3.39 Å", "Cu2": "5 Sb (1 at 2.51 and 4 at 2.66 Å) and 4 La at 3.55 Å", "Sb1 and Sb2": "4 Cu at 2.66 Å, 4 Sb at 3.25 Å and 4 La at 3.58 Å [distorted cuboctahedron]", "Sb3": "3 Cu (1 at 2.51 and 2 at 2.69 Å), 2 Pd at 2.69 Å and 4 La at 3.43 Å [1 more La at 3.89 Å]"}, "lowest_mixture_of_other_formulas": [{"formula": "LaCuSb2", "space_group": "P4/nmm", "share_of_atoms": 0.6, "formation_energy_eV_per_atom": -0.834, "structure_is_from": "the Materials Project"}, {"formula": "LaPd2Sb2", "space_group": "P4/nmm", "share_of_atoms": 0.25, "formation_energy_eV_per_atom": -0.955, "structure_is_from": "the Materials Project"}, {"formula": "Cu", "share_of_atoms": 0.15}], "energy_above_that_mixture_meV_per_atom": 56}, "notes_on_the_results": {"notes": ["The formation energy is relative to double hcp La, fcc Pd (ferromagnetic in r²SCAN, unlike the real metal; the moments lower that metal by about 10 meV per Pd atom), fcc Cu and rhombohedral Sb.", "No lower state came from starting with parallel spins."]}, "run_times": {"relaxation_and_ground_state": ["The learned potential PET-MAD, first guess at the structure, which DFT may not use (10 atoms): 12 s on 4 vCPUs (AMD EPYC).", "r²SCAN single point, 5 runs (10 atoms): from 15 s (144 k-points, light settings) to 28 s (384 k-points) on 4 vCPUs (AMD EPYC), summing to 1.8 min.", "r²SCAN relaxation (10 atoms, 192 k-points, 6 steps): 17 s on 16 vCPUs (AMD EPYC).", "r²SCAN single point with band energies (10 atoms, 196 k-points, bands at 121 k-points): 19 s on 16 vCPUs (AMD EPYC).", "r²SCAN single point with density of states (10 atoms, 147 k-points, 1,176-point k-mesh for the density of states): 16 s on 16 vCPUs (AMD EPYC).", "r²SCAN+SOC single point with density of states (10 atoms, 147 k-points, 1,176-point k-mesh for the density of states): 58 s on 16 vCPUs (AMD EPYC).", "Together these used 37 vCPU-minutes."]}}